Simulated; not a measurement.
{"formula": "RbK2CuF8", "space_group": "P2/m", "property": "effective masses", "method": {"name": "r²SCAN without spin–orbit coupling or phonons, as the bare bands' conductivity masses, averaged over each edge's carriers at 300 K", "program": "The DFT code and BoltzTraP2 26.3.1"}, "notes": ["A carrier's mass is the harmonic mean over directions.", "The distance to the next band is the least at one k-point, among the states within 0.1 eV of the edge.", "The moments are held in their order, which a real crystal may have lost at 300 K. Another order, even of nearly the same energy, can halve or double a heavy mass.", "Values are capped at 50 mₑ. A heavier mass is only rough, and the interpolation's noise can make it far too light.", "The remaining notes are on the crystal's structure and ground state.", "r²SCAN can choose the wrong magnetic order, or give one to a crystal that really has none."], "caution": "Some of these results are doubtful; see the notes after them.", "values": {"electron_mass_mₑ": "over 50", "electron_masses_by_direction_mₑ": {"along b": 19, "at 18° from c": "over 50", "at 18° from the normal to the bc plane": "over 50"}, "electron_density_of_states_mass_mₑ": 22, "effective_density_of_conduction_states_at_300_K_per_cm3": 2.6e+21, "distance_to_the_next_conduction_band_of_its_spin_eV": 0.53, "hole_mass_mₑ": "over 50", "hole_masses_by_direction_mₑ": {"along [101]": 48, "along b": "over 50", "at 20° from a": "over 50"}, "hole_density_of_states_mass_mₑ": 25, "effective_density_of_valence_states_at_300_K_per_cm3": 3.2e+21, "distance_to_the_next_valence_band_of_its_spin_eV": 0.39}, "structure": {"cell": {"a": 4.782, "b": 5.432, "c": 7.619, "beta": 106.23}, "sites": [["Rb", "1a", 0, 0, 0], ["K", "2n", 0.3873, 0.5, 0.7032], ["Cu", "1c", 0, 0, 0.5], ["F", "2m", 0.3248, 0, 0.718], ["F", "2n", 0.2003, 0.5, 0.9943], ["F", "4o", 0.1597, 0.2337, 0.3956]], "relaxed_in": "r²SCAN", "starting_structure": "a calculated one from the Alexandria database"}, "ground_state": {"method": "r²SCAN", "program": "dft", "energy_above_hull_meV_per_atom": 24, "magnetic_order": "antiferromagnetic"}, "notes_on_the_results": {"notes": ["Electrons: 19.3 mₑ along b, 400 at 18° from c and 4000 at 18° from the normal to the bc plane, with a harmonic mean of 55. Their density-of-states mass, with all bands and valleys, is 21.9 mₑ. At the edge's own wavevector, the next band of its spin lies 0.58 eV higher. Among the states within 0.1 eV of the edge, that vertical distance falls to about 0.53 eV.", "Holes: 48.3 mₑ along [101], 850 along b and 2300 at 20° from a, with a harmonic mean of 130. Their density-of-states mass, with all bands and valleys, is 25.1 mₑ. At the edge's own wavevector, the next band of its spin lies 0.41 eV lower. Among the states within 0.1 eV of the edge, that vertical distance falls to about 0.39 eV.", "The gap of these bands, 0.51 eV, is well under HSE06's, 2.25, but HSE06 can overstate the gaps of such compounds, so either may be the nearer.", "The real crystal may be a metal, without these band edges.", "The magnetic cell is twice as large as the crystal's primitive cell. That folds the bands, so the next band can be the same one, brought from another wavevector.", "The remaining notes are on the crystal's structure and ground state.", "The crystal's relaxation began in space group P-1 with 12 atoms in the primitive cell, and ended within 0.03 Å of the higher symmetry of space group P2/m.", "Without a U, the gap in r²SCAN of a compound with moments on an open d shell can be several times too narrow."], "on_the_method": {"known_error": "We have no test on magnets or on bands as narrow as its electrons' and holes', whose masses depend strongly on the functional, and whose real carriers often hop as small polarons."}}, "run_times": {"this_property": ["r²SCAN single point with band energies, 4 runs (24 atoms, 96 k-points, spin-polarised): from 54 s (bands at 76 k-points) to 2.1 min (bands at 320 k-points) on 16 vCPUs (Intel Xeon), summing to 6.2 min.", "BoltzTraP2, band interpolation and Boltzmann transport (24 atoms, 8 bands, 152 irreducible k-points): 4 s on 4 vCPUs (AMD EPYC).", "Together these used 99 vCPU-minutes."]}}